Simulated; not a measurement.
{"formula": "Zn(BH4)2", "space_group": "I4_122", "property": "relaxed structure and formation energy", "method": {"name": "r²SCAN", "program": "dft", "known_error": "On compounds other than oxides and halides in our tests, it missed measured formation enthalpies by 0.06 eV per atom and volumes by 1.6% on average. Its competing phases and elements may have used any of our builds. Put on one zero, their energies agreed within 0.13 meV per atom in nine of ten, but about one magnetic run in fifty ended in another state."}, "notes": ["A learned potential took the relaxation's first steps, and DFT finished it. No distortion of lower symmetry was looked for, except any that an order of spins or orbitals brings, so the crystal may be unstable against one.", "The hull is built from a list of measured and predicted phases of these elements, in the same method. Most of those were relaxed by a learned potential and then loosely by DFT, which in a few left the potential's cell as it was.", "The formation energy leaves out zero-point energy, which matters with so much hydrogen.", "A label such as H1 counts that element's sites, in the structure's order.", "Through its 8 H, Zn shares edges with 4 B. Through its 4 H, B shares edges with 2 Zn.", "The formation energy is relative to hcp Zn, α-rhombohedral B and H₂ molecules.", "The relaxed crystal is itself among the listed phases, one from the Materials Project.", "The gap in r²SCAN is typically 20 to 30% too narrow, by our tests."], "structure": {"cell": {"a": 6.863, "c": 12.187}, "sites": [["Zn", "4a", 0, 0, 0], ["B", "8f", 0.9356, 0.25, 0.125], ["H", "16g", 0.0474, 0.2479, 0.2044], ["H", "16g", 0.1085, 0.6673, 0.3874]], "relaxed_in": "r²SCAN", "before_relaxation": {"source": "a calculated one from the Materials Project", "space_group": "I4_122", "cell": {"a": 6.903, "c": 11.972}, "sites": [["Zn", "4a", 0, 0, 0], ["B", "8f", 0.9392, 0.25, 0.125], ["H", "16g", 0.0504, 0.2494, 0.2055], ["H", "16g", 0.1096, 0.6629, 0.3886]]}}, "values": {"formation_energy_eV_per_atom": -0.063, "energy_above_hull_meV_per_atom": 6, "cohesive_energy_eV_per_atom": 3.02, "band_gap_eV": 5.23, "gap_is_direct": false, "least_direct_gap_eV": 5.65, "density_g_per_cm3": 1.1, "volume_Å3_per_atom": 13.05, "magnetic_order": "none", "dimensions_of_bonding": 3, "is_polar": false, "nearest_neighbours_Å": {"B–H": 1.21, "Zn–H": 1.85}, "neighbours": {"Zn": "8 H (4 at 1.85 and 4 at 2.16 Å)", "B": "4 H (2 at 1.21 and 2 at 1.24 Å)", "H1": "1 B at 1.24 Å and 1 Zn at 1.85 Å", "H2": "1 B at 1.21 Å and 1 Zn at 2.16 Å"}, "shortest_distances_of_other_pairs_Å": {"Zn–B": 2.34}, "lowest_mixture_of_other_formulas": [{"formula": "H2", "share_of_atoms": 0.545}, {"formula": "ZnB12H12", "space_group": "P-1", "share_of_atoms": 0.379, "formation_energy_eV_per_atom": -0.183, "structure_is_by_analogy": true}, {"formula": "Zn", "share_of_atoms": 0.076}], "energy_above_that_mixture_meV_per_atom": 6}, "notes_on_the_results": {"notes": ["Learned potentials relaxed some other structures of this formula and put them higher, and DFT didn't calculate them, so one may still be lower. The nearest are in space groups Pmc2_1 and P4_2nm, and are estimated to lie about 10 and 25 meV per atom higher.", "No moments survive from a start with parallel spins.", "The band gap is indirect, from the zone-boundary point k = (0, 0, 1) to Γ. The least direct gap lies at Γ. Here k is in the reciprocal axes of the conventional cell."]}, "run_times": {"relaxation_and_ground_state": ["The learned potential PET-MAD, first guess at the structure, which DFT may not use (22 atoms): 13 s on 4 vCPUs (AMD EPYC).", "r²SCAN single point, 2 runs (22 atoms): 8 s (32 k-points, spin-polarised) and 10 s (147 k-points) on 4 vCPUs (AMD EPYC).", "r²SCAN relaxation (22 atoms, 32 k-points, 6 steps): 12 s on 4 vCPUs (AMD EPYC).", "r²SCAN single point with band energies (22 atoms, 32 k-points, bands at 40 k-points): 6 s on 16 vCPUs (AMD EPYC).", "r²SCAN single point with band energies (22 atoms, 32 k-points, bands at 6 k-points): 14 s on 4 vCPUs (Intel Xeon).", "Together these used 5.4 vCPU-minutes."]}}